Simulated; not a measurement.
{"formula": "CoU2S5", "space_group": "C2/c", "property": "lattice thermal conductivity", "of": {"temperature_K": 300}, "method": {"name": "the phonons' Boltzmann equation with three-phonon, four-phonon and isotope scattering but none by electrons or spins, and wave-like tunnelling between branches, on forces from r²SCAN", "program": "The DFT code, phono3py 4.13 and FourPhonon 1.3, with our own scripts for the force constants", "known_error": "In our test on six metals, against the lattice's part in published calculations that have the electrons' scattering, three came within 15% and three were about 2 to 4 times too high, and four carbides and nitrides that we checked for their high values were 4 to 9 times too high."}, "notes": ["The crystal is taken as perfectly ordered, and any mixing of its elements on one kind of site, as in a solid solution, would usually lower the conductivity, and greatly if their masses differ widely.", "The conductivity is a mean over directions, for the perfect lattice as it is at 0 K, whether or not that survives to this temperature.", "The force constants were fitted to the forces in 86 randomly displaced supercells, without the long-range forces of Born charges, which need a gap.", "The forces are those of the ferromagnetic state that was calculated, at 0 K. Heat that the spins carry is left out, and so is their scattering of phonons. That scattering would lower the lattice's part, above all where the spins are disordered.", "In r²SCAN the crystal has no gap, or one of under 0.1 eV. Heat that electrons carry, which is most of a good metal's, is left out, and so is their scattering of phonons. In our test, InAs, InSb and black phosphorus, whose calculated gaps are under 0.1 eV, came within 13% of their measured conductivities. Cu, TiC and θ-TaN came within 15% of the lattice's part in published calculations that have that scattering, but W was 4 times as high. Al was about 2 to 3.5 times as high as published even without it. TiN, HfN, TaC and NbC, which were checked for their high values, were 4 to 9 times as high as published lattice parts.", "The strongest bonds set the cubic forces' share, which says little of a loosely held atom.", "The carriers' medians are weighted by the heat that each mode carries, and that of the free path needn't be the product of the other two. These medians follow whichever modes still carry the heat, so more scattering can raise them.", "Branches are counted from the lowest at each wavevector.", "The phonons' mesh has 486 wavevectors, and a listed mode's share of the heat is that of all its equivalent wavevectors together. The modes nearest Γ also stand for the longer waves that the mesh misses, so their shares, and those of the lowest frequencies, depend on the mesh. The four-phonon rates are sampled at random, so the lifetime and share of a mode that is scattered mostly that way can be far off.", "Tunnelling between branches is in the conductivity, and is left out of the shares of the heat and of the medians.", "The heat capacity and the diffusivity too are the vibrations' alone.", "The supercells' electrons are smeared by 0.2 eV, which weakens any anomaly that comes from the Fermi surface.", "Wavevectors q are in the reciprocal axes of the conventional cell.", "The vibrations are calculated without spin–orbit coupling, which can shift them with such heavy atoms.", "The remaining notes are on the crystal's structure and ground state.", "A partly filled 5f shell has several states in r²SCAN, and a calculation can end in one that is up to 0.1 eV per atom above the lowest, with another gap and another ranking of the magnetic orders.", "The ground state's moments on uranium are the spins alone, without the orbital moments that spin–orbit coupling brings. The real moments on uranium, and their order, may be quite different, or they may vanish.", "r²SCAN puts the filled 5f levels of uranium too high and the empty ones too low, which can close a gap, and then makes its magnetic order unreliable.", "r²SCAN can give a metal moments that are too large, or that the real one lacks, and can choose the wrong order."], "caution": "Some of these results are doubtful; see the notes after them.", "structure": {"cell": {"a": 14.76, "b": 6.123, "c": 7.058, "beta": 97.91}, "sites": [["Co", "4c", 0.25, 0.25, 0], ["U", "8f", 0.1087, 0.2091, 0.5832], ["S", "4e", 0, 0.0887, 0.25], ["S", "8f", 0.0966, 0.3781, 0.9277], ["S", "8f", 0.2218, 0.0689, 0.3192]], "relaxed_in": "r²SCAN", "starting_structure": "a calculated one from the Materials Project"}, "values": {"conductivity_W_per_m_K": 1.1, "conductivity_by_axis_W_per_m_K": {"a": 1.1, "b": 0.93, "c": 1.1}, "principal_conductivities_W_per_m_K": [0.93, 0.97, 1.4], "isotopically_pure_conductivity_W_per_m_K": 1.1, "conductivity_in_100_nm_grains_W_per_m_K": 0.95, "conductivity_by_axis_within_one_100_nm_grain_W_per_m_K": {"a": 1.0, "b": 0.82, "c": 1.0}, "frequency_below_which_heat_is_carried_in_100_nm_grains_cm-1": {"50%": 41, "90%": 188}, "percent_of_heat_by_the_lowest_three_branches_in_100_nm_grains": 64, "lattice_thermal_diffusivity_mm2_per_s": 0.56, "isochoric_heat_capacity_MJ_per_m3_K": 1.94, "heat_carriers": {"median_free_path_nm": 11, "median_speed_km_per_s": 1.8, "median_lifetime_ps": 5.9, "percent_of_heat_capacity_that_carries_half_the_heat": 1.0}, "frequency_below_which_heat_is_carried_cm-1": {"50%": 38, "90%": 171}, "percent_of_heat_by_frequency_cm-1": {"0 to 25": 26, "25 to 50": 41, "50 to 75": 12, "75 to 100": 5, "100 to 125": 4, "125 to 150": 0, "150 to 175": 2, "175 to 200": 2, "200 to 225": 1, "225 to 250": 2, "over 250": 5}, "percent_of_heat_by_branch": {"1": 26, "2": 26, "3": 18, "4": 4, "5": 2, "6": 1, "7 to 48": 24}, "modes_that_carry_the_most_heat": [{"branch": 3, "at": "q = (1/3, 0, 0)", "equivalent_wavevectors": 2, "frequency_cm-1": 30, "speed_km_per_s": 4.0, "lifetime_ps": 13, "percent_of_heat": 3.1}, {"branch": 3, "at": "q = (0, 1/9, 0)", "equivalent_wavevectors": 2, "frequency_cm-1": 20, "speed_km_per_s": 3.2, "lifetime_ps": 20, "percent_of_heat": 2.4}, {"branch": 2, "at": "q = (1/3, 0, 0)", "equivalent_wavevectors": 2, "frequency_cm-1": 20, "speed_km_per_s": 2.7, "lifetime_ps": 23, "percent_of_heat": 2.3}, {"branch": 3, "at": "q = (1/3, 1/9, 0)", "equivalent_wavevectors": 4, "frequency_cm-1": 38, "speed_km_per_s": 3.5, "lifetime_ps": 6.6, "percent_of_heat": 1.8}, {"branch": 2, "at": "q = (0, 1/9, 0)", "equivalent_wavevectors": 2, "frequency_cm-1": 16, "speed_km_per_s": 2.6, "lifetime_ps": 22, "percent_of_heat": 1.7}, {"branch": 3, "at": "q = (0, 1/9, 1/9)", "equivalent_wavevectors": 4, "frequency_cm-1": 34, "speed_km_per_s": 4.2, "lifetime_ps": 5.0, "percent_of_heat": 1.6}, {"branch": 1, "at": "q = (1/3, 0, 0)", "equivalent_wavevectors": 2, "frequency_cm-1": 16, "speed_km_per_s": 2.2, "lifetime_ps": 22, "percent_of_heat": 1.5}, {"branch": 2, "at": "q = (0, 0, 1/9)", "equivalent_wavevectors": 2, "frequency_cm-1": 14, "speed_km_per_s": 2.6, "lifetime_ps": 23, "percent_of_heat": 1.4}], "heat_capacity_weighted_anharmonic_linewidth_percent_of_frequency": 4.5, "cubic_forces_at_classical_thermal_displacements_percent_of_harmonic": 18, "four_phonon_percent_of_heat_carrying_phonons_scattering": 16, "tunnelling_percent_of_conductivity": 22}, "ground_state": {"method": "r²SCAN", "program": "dft", "energy_above_hull_meV_per_atom": 31, "magnetic_order": "ferromagnetic"}, "notes_on_the_results": {"notes": ["The direction of the lowest principal value lies along b.", "The conductivity would be 21% higher without four-phonon scattering, and unchanged in the relaxation-time approximation.", "Our own correction for the longest sound waves, which phono3py's mesh samples poorly, gives 10% of the conductivity.", "The grains' walls are taken to scatter every phonon. The conductivity in grains includes 0.24 W/(m K) of tunnelling, which was calculated again with the walls' scattering added to the modes' widths. The values by axis within one grain include tunnelling.", "Tunnelling isn't calculated again for the mean values without four-phonon scattering and with one isotope of each element, but is held at 0.24 W/(m K).", "By the fitted force constants, the lowest optical mode at Γ is 50 cm⁻¹, with 96% of its kinetic energy on U; and the lowest mode of the waves that double the cell, at the zone-boundary point q = (1, 0, 0), is 37 cm⁻¹, with 73% of its kinetic energy on U, 14% on Co and 13% on S. Under 40 cm⁻¹ the fit can be off by tens of cm⁻¹, and can hide a weak instability. A mode can be low because its atoms are heavy, so these shares needn't show which atom is held most loosely.", "At 300 K its phonons are strongly damped. Heat then also shifts their frequencies, which is left out, and can change the value by a third or more.", "A separate calculation of its harmonic spectrum, by frozen waves, found no imaginary mode at its own wavevectors.", "The remaining notes are on the crystal's structure and ground state.", "The ground state's bands, in r²SCAN, touch or overlap only slightly, and that functional can close a real gap.", "Spin–orbit coupling takes the ground state's density of states at the Fermi level from 0.17 to 0.25 per eV per atom."]}, "run_times": {"this_property": ["Drawing of randomly displaced supercells: 2 s on 4 vCPUs (Intel Xeon).", "r²SCAN single point, 90 runs (spin-polarised): from 80 s (48 atoms, 18 k-points) to 13 min (80 atoms, 18 k-points) on 16 vCPUs, summing to 6.4 h.", "phono3py and FourPhonon, phonon Boltzmann transport with three-phonon scattering and randomly sampled four-phonon processes, after a fit of force constants to given forces (16 atoms, 486 three-phonon q-points): 6.8 min on 16 vCPUs (AMD EPYC).", "Together these used 105 vCPU-hours."]}}